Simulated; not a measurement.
{"material": "amorphous SiO₂/largely crystalline HfO₂ with an oxide layer of 75% Nb and 25% Ac", "family": "dipole layers between amorphous silica and largely crystalline hafnia", "design": {"dopant": "Ac", "codopant": "Nb", "share": 75}, "added_cations_1e14_per_cm2": {"Ac": 1.81, "Nb": 5.44}, "method": "Learned potentials made this structure. NEP89 quenched the two films, and PET-MAD relaxed them, and then, with every mass set to 25 u, melted the middle of the stack at 5000 K, held it at 3200 K for 4.5 ps, cooled it to 1400 K in 9 ps and then to 100 K, and relaxed it. r²SCAN at 500 eV (PAW, Γ point, dipole correction) then relaxed it for up to 12 steps, towards 0.12 eV/Å. Atoms tagged 0 stayed where the potentials put them, and those tagged 2 moved as one body. The undoped stacks' and crystalline oxides' values were calculated beforehand in the DFT code, with the same PAW files. A threshold shift is the vacuum step of a blank, which is the same stack with a layer of HfO₂, less this stack's.", "check_against_measurements": "This method missed its check: for six elements, differences between mean shifts were 0.32 V off, where 0.25 was allowed and predicting no change gives 0.44. That supports a large change's direction, and not its size. The other quantities are unchecked. No measured shift was compared for Ac. No measured shift was compared for Nb.", "limits": "There is no silicon channel, gate metal or fixed charge, and the layer was put at the interface by hand. The potentials have no explicit long-range electrostatics. PET-MAD's energies favour large dipoles more than r²SCAN's do, so it probably exaggerates differences between layers. The slab's free faces can set its gap. The melt's height is fixed by an assumed volume for each oxide, which the added thickness mostly repeats.", "note": "This is one small glass. Its step scatters from glass to glass by 0.6 to 1.2 V, depending on the layer, so only the mean of many is a prediction. A state's shares are as the DFT code divides it among the atoms, and another division would give other shares.", "zero_of_the_shifts": "The blank only adds HfO₂ to HfO₂, which should shift nothing, yet its vacuum step lies 0.26 ± 0.05 V from that of the stack with no layer, for an unknown cause. So the zero of these shifts is unsure by about that much, and those from the blank were mostly more negative than the measured ones. This layer's mean shift is negative from the blank and positive from the stack with no layer, so the calculation doesn't show which way it moves a threshold.", "threshold_shift_of_all_cells_V": {"mean": -0.181, "standard_error": 0.074, "cells": 128, "mean_from_the_stack_with_no_layer": 0.084}, "r2SCAN": {"vacuum_step_hafnia_less_silica_eV": -1.954, "slab_gap_eV": 3.099, "highest_filled_state_shares": {"Si": 0.04, "O": 0.95, "Hf": 0.0, "Ac": 0.01, "Nb": 0.0}, "lowest_empty_state_shares": {"Si": 0.0, "O": 0.32, "Hf": 0.03, "Ac": 0.0, "Nb": 0.64}, "threshold_shift_V": 0.176, "largest_force_left_eV_per_angstrom": 0.204, "dopants": {"Ac": {"effective_coordination_number": 5.43, "oxygen_bond_angstrom": 2.534, "share_of_its_oxygens_on_Si": 0.27, "share_of_its_oxygens_on_Hf": 0.55}, "Nb": {"effective_coordination_number": 5.15, "oxygen_bond_angstrom": 1.946, "share_of_its_oxygens_on_Si": 0.16, "share_of_its_oxygens_on_Hf": 0.6}}, "Si_O_Si_bridges": 44, "oxygens_on_one_Si": 8, "O_O_bonds": 0}, "structure_from_the_learned_potentials": {"cell_angstrom": [10.5, 10.5, 30.0], "elements": "Si O O Si O O O O O O O O O O Si O O O O Si O Si O Si O O O Si O O Si O Si Si O O O O O Si O O Si Si Si Si Si O O O O O O Si Si O O O Si Si Si Si O O O O O O Si Si O O O O O Hf O O Hf Hf O O O Hf Hf O Hf O Hf O O Hf O O O O O O O O O O Hf Hf O Hf O Hf Hf Hf O O Hf O O O O O O O O Hf O O O O O O Hf O O Hf O Hf Hf O Hf O Hf Hf Hf O O O O Ac Ac Nb O O O O O Nb Nb Nb Nb O O O O O Nb O O O O O O O", "tags": "01100000110010110111111101010010011001101110101111100110110000110000011012222112121222122211122222122121112111112111221112112121122211112221212211111111111111111111111111", "positions_angstrom": [[5.218, 5.362, 8.205], [9.902, 4.311, 12.45], [8.273, 3.664, 9.158], [4.324, 3.213, 6.316], [1.137, 1.319, 6.132], [6.629, 0.207, 6.334], [0.399, 10.289, 8.286], [4.559, 6.758, 7.646], [2.093, 5.681, 9.252], [1.267, 1.742, 11.645], [2.836, 3.386, 5.674], [2.194, 7.564, 6.862], [1.099, 8.177, 9.977], [7.838, 1.337, 8.451], [1.715, 4.058, 9.254], [8.715, 6.136, 10.126], [4.456, 1.588, 6.444], [8.936, 8.794, 9.88], [2.407, 10.121, 13.018], [8.71, 3.177, 12.545], [5.291, 5.39, 9.795], [4.036, 10.159, 9.55], [2.936, 0.839, 9.751], [5.164, 6.624, 10.844], [0.028, 6.51, 5.713], [7.539, 1.77, 16.993], [10.154, 7.907, 7.867], [8.128, 7.582, 10.696], [5.563, 3.87, 5.44], [4.366, 4.037, 7.738], [10.321, 1.046, 11.738], [4.326, 9.26, 6.493], [7.028, 4.199, 6.142], [9.295, 4.889, 9.283], [2.387, 8.346, 14.882], [3.38, 8.829, 8.858], [7.637, 2.713, 6.35], [4.5, 9.818, 11.102], [1.087, 6.311, 11.724], [1.472, 2.885, 6.41], [3.575, 7.083, 10.892], [4.558, 10.072, 13.92], [3.92, 0.032, 12.463], [0.607, 7.782, 6.543], [0.524, 5.409, 12.981], [0.201, 0.11, 6.664], [2.999, 9.807, 14.549], [6.448, 7.595, 10.476], [10.296, 10.009, 12.054], [5.51, 5.951, 12.303], [3.857, 1.624, 12.066], [1.792, 2.91, 8.002], [9.182, 0.542, 6.353], [1.97, 6.851, 10.441], [8.328, 2.187, 9.775], [9.522, 5.233, 7.763], [7.752, 2.687, 11.288], [2.725, 3.425, 10.36], [10.381, 8.952, 9.099], [7.81, 1.194, 6.85], [5.103, 0.162, 6.886], [3.623, 8.076, 7.432], [0.179, 4.174, 9.788], [9.633, 1.381, 10.283], [5.194, 0.178, 8.494], [0.514, 9.245, 5.829], [6.644, 5.122, 7.437], [0.252, 3.848, 5.937], [9.777, 5.136, 6.176], [2.692, 1.925, 10.948], [9.491, 1.815, 12.956], [8.309, 4.967, 5.454], [0.316, 1.617, 20.68], [5.506, 8.24, 22.736], [5.507, 5.521, 22.551], [2.009, 6.776, 24.133], [2.008, 5.522, 22.551], [5.468, 2.113, 18.829], [8.999, 5.724, 20.449], [5.504, 1.52, 24.125], [7.228, 6.88, 20.642], [3.754, 0.227, 24.489], [3.762, 9.72, 20.896], [7.255, 9.358, 23.022], [0.256, 4.113, 23.039], [2.003, 2.995, 22.743], [3.811, 8.41, 19.225], [7.252, 2.668, 24.559], [9.003, 1.52, 24.127], [9.005, 2.999, 22.746], [7.381, 9.593, 20.86], [2.391, 7.289, 16.586], [0.362, 3.168, 17.146], [7.255, 7.922, 24.555], [1.999, 0.272, 22.538], [9.01, 5.527, 22.557], [9.002, 0.273, 22.538], [2.008, 8.242, 22.735], [2.122, 7.01, 18.773], [0.253, 2.667, 24.56], [5.504, 0.27, 22.537], [3.833, 4.306, 20.88], [3.755, 4.11, 23.031], [1.994, 0.46, 20.416], [0.215, 4.366, 20.921], [5.483, 5.655, 20.462], [3.757, 7.924, 24.554], [2.093, 5.731, 20.469], [7.409, 2.948, 18.751], [0.294, 3.105, 19.248], [7.203, 4.345, 20.668], [0.355, 6.842, 20.6], [5.506, 6.774, 24.134], [3.79, 6.901, 20.699], [6.494, 5.995, 15.083], [2.007, 9.529, 19.011], [7.252, 0.226, 24.494], [3.759, 5.479, 24.506], [5.586, 9.601, 19.038], [0.094, 0.605, 16.625], [4.595, 4.0, 14.334], [3.756, 9.359, 23.018], [7.282, 1.631, 20.446], [8.416, 9.8, 15.584], [7.257, 5.479, 24.512], [9.16, 4.404, 18.868], [9.007, 8.245, 22.744], [0.119, 9.569, 20.758], [9.002, 0.463, 20.439], [5.506, 2.994, 22.74], [0.264, 5.48, 24.515], [2.002, 1.52, 24.126], [3.847, 8.374, 17.257], [5.518, 0.589, 20.388], [7.226, 8.238, 19.139], [8.761, 9.739, 18.609], [0.257, 9.361, 23.02], [0.251, 0.226, 24.495], [9.009, 6.777, 24.14], [0.376, 8.199, 19.091], [7.255, 4.113, 23.037], [2.054, 4.254, 19.1], [3.753, 2.668, 24.555], [0.26, 7.923, 24.553], [9.165, 1.818, 18.848], [9.576, 5.65, 16.615], [9.79, 8.684, 13.803], [6.066, 4.893, 13.733], [1.861, 2.732, 15.011], [7.613, 3.786, 13.598], [1.968, 1.733, 18.653], [1.948, 4.858, 13.628], [8.398, 7.712, 12.262], [8.764, 0.376, 16.978], [1.65, 1.796, 16.644], [5.867, 5.972, 17.103], [3.755, 3.133, 18.995], [7.09, 4.569, 17.28], [4.988, 4.633, 18.681], [3.683, 1.709, 20.434], [7.168, 7.337, 17.138], [2.63, 0.325, 15.753], [2.812, 4.334, 15.257], [1.575, 5.399, 16.2], [0.388, 7.754, 17.029], [3.307, 3.103, 17.034], [9.057, 7.135, 18.915], [5.487, 7.004, 18.843], [4.058, 5.817, 16.264], [10.278, 6.264, 14.153]]}, "structure_after_r2SCAN": {"cell_angstrom": [10.5, 10.5, 30.0], "elements": "Si O O Si O O O O O O O O O O Si O O O O Si O Si O Si O O O Si O O Si O Si Si O O O O O Si O O Si Si Si Si Si O O O O O O Si Si O O O Si Si Si Si O O O O O O Si Si O O O O O Hf O O Hf Hf O O O Hf Hf O Hf O Hf O O Hf O O O O O O O O O O Hf Hf O Hf O Hf Hf Hf O O Hf O O O O O O O O Hf O O O O O O Hf O O Hf O Hf Hf O Hf O Hf Hf Hf O O O O Ac Ac Nb O O O O O Nb Nb Nb Nb O O O O O Nb O O O O O O O", "tags": "01100000110010110111111101010010011001101110101111100110110000110000011012222112121222122211122222122121112111112111221112112121122211112221212211111111111111111111111111", "positions_angstrom": [[5.218, 5.362, 8.205], [9.782, 4.164, 12.247], [8.274, 3.699, 9.249], [4.324, 3.213, 6.316], [1.137, 1.319, 6.132], [6.629, 0.207, 6.334], [0.399, 10.289, 8.286], [4.559, 6.758, 7.646], [2.182, 5.642, 9.216], [1.331, 1.729, 11.691], [2.836, 3.386, 5.674], [2.194, 7.564, 6.862], [1.108, 8.115, 9.936], [7.838, 1.337, 8.451], [1.761, 4.035, 9.252], [8.742, 6.159, 10.1], [4.456, 1.588, 6.444], [8.898, 8.806, 9.804], [2.497, 9.832, 12.981], [8.67, 2.964, 12.444], [5.299, 5.373, 9.79], [4.049, 10.143, 9.53], [2.942, 0.803, 9.76], [5.184, 6.614, 10.829], [0.028, 6.51, 5.713], [7.694, 1.392, 16.66], [10.154, 7.907, 7.867], [8.139, 7.597, 10.657], [5.563, 3.87, 5.44], [4.366, 4.037, 7.738], [10.401, 1.012, 11.59], [4.326, 9.26, 6.493], [7.028, 4.199, 6.142], [9.328, 4.901, 9.289], [2.668, 7.878, 14.688], [3.38, 8.829, 8.858], [7.637, 2.713, 6.35], [4.572, 9.749, 11.032], [1.088, 6.23, 11.648], [1.472, 2.885, 6.41], [3.588, 7.062, 10.89], [4.698, 9.804, 13.779], [3.979, -0.123, 12.41], [0.607, 7.782, 6.543], [0.46, 5.205, 12.773], [0.201, 0.11, 6.664], [3.21, 9.376, 14.429], [6.458, 7.587, 10.46], [10.44, 9.954, 11.693], [5.554, 5.902, 12.263], [3.875, 1.481, 12.085], [1.792, 2.91, 8.002], [9.182, 0.542, 6.353], [1.999, 6.809, 10.39], [8.339, 2.178, 9.739], [9.522, 5.233, 7.763], [7.661, 2.448, 11.238], [2.764, 3.38, 10.362], [10.381, 8.952, 9.099], [7.81, 1.194, 6.85], [5.103, 0.162, 6.886], [3.623, 8.076, 7.432], [0.23, 4.208, 9.769], [9.749, 1.531, 10.183], [5.194, 0.178, 8.494], [0.514, 9.245, 5.829], [6.644, 5.122, 7.437], [0.252, 3.848, 5.937], [9.777, 5.136, 6.176], [2.739, 1.882, 10.965], [9.519, 1.646, 12.85], [8.309, 4.967, 5.454], [0.478, 1.118, 20.369], [5.67, 7.713, 22.394], [5.672, 4.994, 22.21], [2.174, 6.248, 23.792], [2.173, 4.995, 22.21], [5.623, 1.869, 18.538], [9.172, 5.236, 20.112], [5.668, 0.993, 23.783], [7.459, 6.368, 20.39], [3.918, -0.3, 24.148], [3.918, 9.228, 20.575], [7.419, 8.831, 22.68], [0.421, 3.586, 22.698], [2.168, 2.468, 22.401], [4.001, 7.886, 18.961], [7.417, 2.14, 24.218], [9.167, 0.993, 23.786], [9.17, 2.471, 22.405], [7.561, 9.101, 20.541], [2.478, 6.692, 16.3], [0.488, 2.617, 16.82], [7.419, 7.395, 24.214], [2.164, -0.255, 22.197], [9.174, 4.999, 22.216], [9.167, -0.254, 22.197], [2.172, 7.715, 22.394], [2.29, 6.53, 18.451], [0.418, 2.14, 24.219], [5.668, -0.258, 22.196], [3.985, 3.808, 20.574], [3.92, 3.583, 22.69], [2.152, -0.044, 20.057], [0.349, 3.853, 20.594], [5.654, 5.124, 20.158], [3.922, 7.397, 24.213], [2.261, 5.228, 20.142], [7.596, 2.53, 18.408], [0.426, 2.61, 18.915], [7.331, 3.828, 20.326], [0.516, 6.334, 20.259], [5.671, 6.247, 23.793], [3.916, 6.428, 20.428], [6.461, 5.602, 14.976], [2.227, 9.026, 18.624], [7.417, -0.302, 24.153], [3.924, 4.952, 24.165], [5.713, 9.196, 18.707], [0.182, 0.107, 16.04], [4.549, 3.664, 13.881], [3.921, 8.831, 22.676], [7.443, 1.128, 20.066], [8.445, 9.335, 15.332], [7.421, 4.952, 24.17], [9.303, 3.939, 18.506], [9.171, 7.718, 22.402], [0.309, 9.07, 20.402], [9.172, -0.019, 20.094], [5.671, 2.467, 22.398], [0.428, 4.952, 24.173], [2.167, 0.993, 23.785], [4.272, 7.387, 16.977], [5.643, 0.173, 20.046], [7.418, 7.783, 18.89], [8.947, 9.288, 18.273], [0.422, 8.833, 22.678], [0.416, -0.302, 24.153], [9.173, 6.25, 23.798], [0.552, 7.718, 18.761], [7.42, 3.585, 22.695], [2.145, 3.768, 18.774], [3.918, 2.141, 24.214], [0.425, 7.396, 24.212], [9.344, 1.323, 18.507], [9.293, 5.515, 16.288], [10.142, 8.572, 13.54], [6.044, 4.627, 13.523], [2.015, 2.167, 14.655], [7.609, 3.534, 13.54], [2.066, 1.228, 18.315], [1.828, 4.438, 13.307], [8.481, 7.716, 12.202], [8.887, -0.047, 16.637], [1.727, 1.295, 16.318], [5.704, 5.717, 16.89], [3.841, 2.686, 18.56], [6.993, 4.3, 17.256], [4.752, 4.422, 18.326], [3.813, 1.209, 20.034], [7.204, 6.982, 16.908], [2.849, -0.223, 15.708], [2.775, 3.878, 14.858], [1.553, 4.904, 15.869], [0.53, 7.346, 16.728], [3.418, 2.619, 16.691], [9.212, 6.681, 18.596], [5.72, 6.608, 18.758], [4.015, 5.241, 15.821], [10.297, 6.055, 13.982]]}, "run_times": ["melt and quench of 2 cells with the learned potential PET-MAD, 64 runs (170 atoms): 3,037 to 6,193 s each on 4 vCPUs (AMD EPYC, Intel Xeon).", "r²SCAN relaxation, 128 runs (170 atoms): 350 to 2,711 s each on 16 vCPUs (AMD EPYC, Intel Xeon).", "HSE06 single point, 4 runs (170 atoms): 1,071 to 3,193 s each on 16 vCPUs (AMD EPYC, Intel Xeon)."]}